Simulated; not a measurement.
{"formula": "VCrMnGa", "space_group": "F-43m", "property": "band gap", "method": {"name": "HSE06, without phonons or spin–orbit coupling", "program": "dft", "known_error": "In our tests HSE06 closed several narrow gaps, of up to 0.3 eV, and an optical one of 0.75 eV. A zero can also be false where the real crystal has a lower symmetry."}, "notes": ["The remaining notes are on the crystal's structure and ground state.", "r²SCAN puts the magnetic metals Cr, Fe and Co too low in energy beside many of their compounds, so one that has been made can seem unstable, most of all where that element is among its competing phases.", "r²SCAN can give a metal moments that are too large, or that the real one lacks, and can choose the wrong order."], "caution": "Some of these results are doubtful; see the notes after them.", "values": {"band_gap_eV": 0.0}, "structure": {"cell": {"a": 5.926}, "sites": [["V", "4a", 0, 0, 0], ["Cr", "4c", 0.25, 0.25, 0.25], ["Mn", "4d", 0.75, 0.75, 0.75], ["Ga", "4b", 0.5, 0.5, 0.5]], "relaxed_in": "r²SCAN", "starting_structure": "a calculated one from the Open Quantum Materials Database"}, "ground_state": {"method": "r²SCAN", "program": "dft", "energy_above_hull_meV_per_atom": 10, "band_gap_eV": 0.0, "magnetic_order": "ferrimagnetic"}, "notes_on_the_results": {"notes": ["Neither spin has a gap at the Fermi level in HSE06.", "The moments change markedly in HSE06: one on Mn is 3.49 μB, against 2.56 μB in r²SCAN.", "In a metal a hybrid usually overstates the moments of d electrons, so the larger moment needn't be the right one."]}, "run_times": {"this_property": ["HSE06 single point with band energies (4 atoms, 7×7×7 k-mesh, bands at 8 k-points, spin-polarised): 30 s on 16 vCPUs (AMD EPYC).", "HSE06 single point (4 atoms, 7×7×7 k-mesh, spin-polarised): 18 s on 16 vCPUs (AMD EPYC).", "Together these used 13 vCPU-minutes."]}}